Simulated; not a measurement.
{"formula": "Cd3(AsO4)2", "space_group": "P2_1/c", "property": "point defect", "of": {"defect": "W on As's site", "site": ["As", "4e", 0.3931, 0.0877, 0.187]}, "method": {"name": "HSE06 supercell at one k-point, with the atoms held where r²SCAN left them after a search in PBEsol, and corrected for its size", "program": "VASP 6.6.1, with our DFT code for the band gap and the permittivities, and pydefect 0.10.1 for the correction"}, "notes": ["Charges from +1 to −1 were calculated, in a supercell of 104 atoms whose images lie 10.6 Å apart. There, at one mean-value k-point, away from Γ, VASP relaxed twelve defect structures with PBEsol, and then, with r²SCAN, the best at each charge that the defect held. A relaxation stops, often at its first step in the second functional, once it is predicted to gain under 4 meV more in the first or 8 meV in the second, and that gain is counted. One that runs out of steps may have up to 50 meV left. The size correction (after Kumagai and Oba) uses a static permittivity of 10.3 to 11.6 by axis. Of two sites it is on the one that is lowest at a charge of +1, by 0.09 eV in PBEsol. Its other charges were started only there, and on another site its levels may differ.", "Only the nearest neighbours are listed, so longer bonds may be left out.", "Spin–orbit coupling is left out, though it is strong in the 5d shell of W, so any level or spin that involves that shell is less sure.", "The remaining notes are on the crystal's structure and ground state.", "The gap of an oxide of Zn, Cd, In or tetravalent Sn in r²SCAN is often half the real one."], "caution": "Some of these results are doubtful; see the notes after them.", "structure": {"cell": {"a": 9.283, "b": 12.048, "c": 6.634, "beta": 98.36}, "sites": [["Cd", "4e", 0.0513, 0.1165, 0.1557], ["Cd", "4e", 0.2817, 0.0809, 0.666], ["Cd", "4e", 0.356, 0.692, 0.6305], ["As", "4e", 0.082, 0.6366, 0.8922], ["As", "4e", 0.3931, 0.0877, 0.187], ["O", "4e", 0.0764, 0.2043, 0.5972], ["O", "4e", 0.0787, 0.5669, 0.6697], ["O", "4e", 0.1204, 0.5624, 0.1089], ["O", "4e", 0.2115, 0.7345, 0.8759], ["O", "4e", 0.2644, 0.0761, 0.9812], ["O", "4e", 0.2921, 0.1341, 0.3617], ["O", "4e", 0.47, 0.5383, 0.7518], ["O", "4e", 0.477, 0.6813, 0.3457]], "relaxed_in": "r²SCAN", "starting_structure": "a measured one from the Crystallography Open Database"}, "values": {"host_band_gap_eV": 3.5, "stable_charges": [1, 0], "transition_levels": [{"charges": "+1/0", "above_valence_band_eV": 3.47, "below_conduction_band_eV": 0.04, "kind": "shallow donor"}]}, "ground_state": {"method": "r²SCAN", "program": "our DFT code", "energy_above_hull_meV_per_atom": 0, "magnetic_order": "none"}, "notes_on_the_results": {"notes": ["VASP then ran HSE06 on three of the defect's structures and on the perfect cell, with the atoms held. Those are the states that were stable in r²SCAN or might become so, with any other spin that lay lowest in PBEsol but that neither of the two could hold, and the hybrid hasn't tested any other charge. The valence-band top is the perfect cell's highest level, moved by r²SCAN's step from its k-point to the true top, and the gap of 3.5 eV is HSE06's by our DFT code.", "As the Fermi level rises through the gap, the defect's charge goes from +1 to 0. (+1/0) is shallow: no deeper state of its electron was found, and a hydrogen-like model with a calculated band mass of 0.32 free-electron masses binds it by roughly 0.037 eV. No negative state was found to be stable in the gap (though the crossing (+1/−1) lies only 0.16 eV inside the conduction band).", "Counting from the valence-band top, the study from r²SCAN's energies, in the same gap, has (+1/0) shallow, about 0.037 eV from the conduction-band bottom by a hydrogen-like model; (0/−1) at 3.49 eV.", "At a charge of +1, it has 4 O at 1.76 to 1.82 Å, where As had 4 O at 1.69 Å.", "In HSE06 some of the charge is in a band at a charge of 0, so that state is left out.", "Where W has a partly filled d or f shell, its levels are less sure, since its structures and spins come from semilocal functionals, and a hybrid too can misplace such a shell. At a charge of −1 the extra electrons spread widely from each of the search's usual starting structures that settled in PBEsol, whose conduction band lies too low. So four distorted starting structures were relaxed again at a k-point where that band lies 1.04 eV higher. The lowest structure that kept those electrons localised was relaxed in r²SCAN at the usual k-point, and kept them there too.", "These further numbers aren't settled. A state at a charge of 0 isn't counted, since some of the charge is in a band. If it is counted, then by HSE06's own states, at +1, 0 and −1, (+1/0) lies 0.25 eV inside the conduction band. The energy of so spread an electron depends on the cell. At its one k-point, the perfect crystal's lowest empty level lies 0.42 eV above the conduction-band bottom, and the electron gains up to 0.09 eV by exchange with itself.", "A shallow level's depth isn't the hybrid's own, since the model takes its mass and permittivity from the study in r²SCAN. HSE06 often makes so wide a gap too narrow, by a few tenths of an eV or, in the widest, by over 2 eV, so levels may lie further from one edge or both than is given, and one just inside the true gap may be missed."], "on_the_method": {"known_error": "Twenty donors' levels were 0.13 eV from measured ones on average, but the eight deeper than 0.1 eV were 0.3 off and the worst 1.2."}}, "run_times": {"this_property": ["Our DFT code, r²SCAN single point (52 atoms, 12 k-points): 28 s on 4 vCPUs (AMD EPYC).", "Our DFT code, HSE06 single point with band energies (52 atoms, 12 k-points, bands at 1 k-point): 5.1 min on 32 vCPUs (AMD EPYC).", "Our DFT code, r²SCAN single point with band energies (52 atoms, 45 k-points, bands at 4 k-points): 31 s on 16 vCPUs (AMD EPYC).", "Our DFT code, r²SCAN DFPT Γ-point phonons, permittivity and Born charges with their ground state (52 atoms, 24 k-points, further k-points of its own for the field's response): 10 min on 16 vCPUs (AMD EPYC).", "pydefect, finite-size charge corrections, 14 runs: 2 to 3 s each on 4 vCPUs (AMD EPYC), summing to 34 s.", "Its runs, timed or not, include those on the perfect crystal, and the semilocal search for the defect's structures."]}}